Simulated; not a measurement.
{"formula": "KAsSe2", "space_group": "Cc", "property": "the gap in a hybrid whose share of exact exchange follows the crystal's screening", "method": {"name": "a dielectric-dependent hybrid, starting from the crystal as relaxed in r²SCAN+rVV10", "program": "dft", "run_in": "DD-r²SCANH with spin–orbit coupling", "in_general": "DD-r²SCANH is r²SCAN with a share 1/ε∞ of exact exchange at every range. Elements beyond Ni bring spin–orbit coupling, except beside some lanthanides. Zero-point motion, narrowing wide gaps by up to 1 eV, is omitted. Allowing for both, over 39 solids (Riemelmoser et al., 2026, Nat. Commun. 17, 8323) its mean error was 0.1 eV for gaps under 4.5 eV and 0.4 above. HSE06 rivals it only below 2 eV. The DFT code gives the permittivity and the levels, and our own scripts find the band edges among them.", "caveats": ["This hybrid has no fitted number, but its authors chose r²SCAN as its base by agreement with measured band gaps, and this crystal may have been among those compared.", "It is sometimes given in P1, a subgroup of this structure's Cc."]}, "structure": {"cell": {"a": 7.72, "b": 10.449, "c": 12.673, "beta": 108.74}, "sites": [["K", "4a", 0, 0.028, 0], ["K", "4a", 0.0606, 0.2808, 0.7653], ["As", "4a", 0.014, 0.4275, 0.4419], ["As", "4a", 0.0683, 0.3412, 0.173], ["Se", "4a", 0.3057, 0.4881, 0.2085], ["Se", "4a", 0.3557, 0.2259, 0.004], ["Se", "4a", 0.3409, 0.0529, 0.7416], ["Se", "4a", 0.3773, 0.1285, 0.4764]], "relaxed_in": "r²SCAN+rVV10", "starting_structure": "a calculated one from the Materials Project"}, "values": {"band_gap_by_DD-r²SCANH_in_eV": 2.74, "excess_of_the_least_direct_gap_over_the_band_gap_by_DD-r²SCANH_in_eV": 0.13, "electronic_permittivity_by_r²SCAN": 5.14}, "notes_on_the_results": {"notes": ["The DFT code calculated the crystal as relaxed in r²SCAN+rVV10, with no atom moved, in the dielectric-dependent hybrid DD-r²SCANH, which here is r²SCAN with 19.5% exact exchange at every range.", "That share is the inverse of the electronic permittivity, which by perturbation theory in r²SCAN is 5.14, the mean of the principal values 4.48, 4.61 and 6.33.", "Band gap in DD-r²SCANH, with spin–orbit coupling: 2.74 eV, indirect, from a point near k = (0, 0.35, 0) to a point near k = (0.05, 1, −0.21). The least direct gap is 2.87 eV, at a point near k = (0.05, 1, −0.21). Without the coupling the band gap is 2.83 eV. The change that the coupling makes was found on a coarser k-mesh. Here k is in the reciprocal axes of the conventional cell."]}, "run_times": {"this_calculation": ["r²SCAN DFPT permittivity and Born charges with their ground state (16 atoms, 45 k-points, further k-points of its own for the field's response): 32 s on 16 vCPUs (AMD EPYC).", "r²SCAN-based global hybrid single point with band energies (16 atoms, 30 k-points, bands at 7 k-points): 2.1 min on 32 vCPUs (AMD EPYC).", "r²SCAN-based global hybrid single point with band energies (16 atoms, 9 k-points, bands at 8 k-points): 2.2 min on 16 vCPUs (AMD EPYC).", "r²SCAN+SOC single point with band energies (16 atoms, 12 k-points, with a search for the band edges over many further k-points): 34 s on 16 vCPUs (AMD EPYC).", "r²SCAN-based global hybrid+SOC single point with band energies (16 atoms, 9 k-points, bands at 3 k-points): 4.8 min on 32 vCPUs (AMD EPYC).", "Together these used 4.6 vCPU-hours."]}}